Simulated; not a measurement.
{"series": "Core levels of the products of the adsorption of HF on amorphous HfO₂", "what_changes": "how the surface is ended", "about": "These values are gathered from the members' own records, and the series may have further members that aren't given here. A pair of members is compared in the methods that have both. The methods disagree on it if two put it in opposite orders, each by more than any stated margin, and it's otherwise too close to tell if one is within that margin. Signs are counted likewise. A percentage is null where the mean size is within the margin. Agreement between methods doesn't show that they're right.", "quantities": [{"quantity": "F 1s binding energy from the clean face's vacuum level, in eV", "methods_and_checks": ["Plane-wave PAW DFT in VASP 6.6.1, as the difference of total energies with and without a core hole, corrected on a surface for the hole's periodic images. Each functional takes the same structure, which r²SCAN+rVV10 in our DFT code relaxed, mostly from a learned potential's proposal. Each element's binding energies are tied to one measured line, so the functionals' agreement on their size shows little, and it's their changes between members that test them. The runs have a frozen core, and on our test molecules r²SCAN's 2p shifts of Al, Si, P and S were on average 6 to 7% larger than all-electron PySCF's, by up to 0.6 eV, and some metals' were off by as large a share or more. A small shift whose initial- and final-state parts nearly cancel can be off by a larger one. A member with unlike atoms of an element gives the sort that its note names. Unless the quantity names an element, that atom can be of another element from one member to the next, as the one that binds comes first. Outside metals each face has its own zero, its vacuum level, so a change of binding energy between faces includes that of their potentials, and spectra wouldn't show it as it stands. Members can differ in their site and coverage, and their own records have the known errors."], "members": [{"member": "bare amorphous HfO₂", "note": "1s of F, bonded to Hf of the surface; its sort is unchecked against measurements", "r²SCAN": 689.63, "HSE06": 689.58, "PBEsol": 689.67}, {"member": "amorphous HfO₂ with 6.7 F per nm²", "note": "1s of F, bonded to Hf of the surface; its sort is unchecked against measurements", "r²SCAN": 689.4, "HSE06": 689.34, "PBEsol": 689.43}, {"member": "amorphous HfO₂ with 6.7 OH per nm²", "note": "1s of F, bonded to Hf of the surface; its sort is unchecked against measurements", "r²SCAN": 688.76, "HSE06": 688.7, "PBEsol": 688.76}], "agreement": {"margin": 0.1, "all methods": {"on_each_member's_sign": {"agree": 3, "disagree": 0}, "on_each_pair's_order": {"agree": 3, "disagree": 0}}, "HSE06 against r²SCAN": {"on_each_member's_sign": {"agree": 3, "disagree": 0}, "on_each_pair's_order": {"agree": 3, "disagree": 0}, "mean_difference": -0.0567, "mean_absolute_difference_as_percent_of_the_mean_size": 0.0, "mean_absolute_difference_in_changes_between_members_as_percent_of_their_mean_size": 1.1}, "PBEsol against r²SCAN": {"on_each_member's_sign": {"agree": 3, "disagree": 0}, "on_each_pair's_order": {"agree": 3, "disagree": 0}, "mean_difference": 0.0233, "mean_absolute_difference_as_percent_of_the_mean_size": 0.0, "mean_absolute_difference_in_changes_between_members_as_percent_of_their_mean_size": 4.6}}}, {"quantity": "shift from free HF's F bonded to H, in eV", "methods_and_checks": ["Plane-wave PAW DFT in VASP 6.6.1, as the difference of total energies with and without a core hole, corrected on a surface for the hole's periodic images. Each functional takes the same structure, which r²SCAN+rVV10 in our DFT code relaxed, mostly from a learned potential's proposal. Each element's binding energies are tied to one measured line, so the functionals' agreement on their size shows little, and it's their changes between members that test them. The runs have a frozen core, and on our test molecules r²SCAN's 2p shifts of Al, Si, P and S were on average 6 to 7% larger than all-electron PySCF's, by up to 0.6 eV, and some metals' were off by as large a share or more. A small shift whose initial- and final-state parts nearly cancel can be off by a larger one. A member with unlike atoms of an element gives the sort that its note names. Unless the quantity names an element, that atom can be of another element from one member to the next, as the one that binds comes first. Outside metals each face has its own zero, its vacuum level, so a change of binding energy between faces includes that of their potentials, and spectra wouldn't show it as it stands. Members can differ in their site and coverage, and their own records have the known errors."], "members": [{"member": "bare amorphous HfO₂", "note": "1s of F, bonded to Hf of the surface; counted from free HF's F bonded to H; its sort is unchecked against measurements", "r²SCAN": -4.68, "HSE06": -4.73, "PBEsol": -4.64}, {"member": "amorphous HfO₂ with 6.7 F per nm²", "note": "1s of F, bonded to Hf of the surface; counted from free HF's F bonded to H; its sort is unchecked against measurements", "r²SCAN": -4.91, "HSE06": -4.97, "PBEsol": -4.88}, {"member": "amorphous HfO₂ with 6.7 OH per nm²", "note": "1s of F, bonded to Hf of the surface; counted from free HF's F bonded to H; its sort is unchecked against measurements", "r²SCAN": -5.55, "HSE06": -5.61, "PBEsol": -5.55}], "agreement": {"margin": 0.1, "all methods": {"on_each_member's_sign": {"agree": 3, "disagree": 0}, "on_each_pair's_order": {"agree": 3, "disagree": 0}}, "HSE06 against r²SCAN": {"on_each_member's_sign": {"agree": 3, "disagree": 0}, "on_each_pair's_order": {"agree": 3, "disagree": 0}, "mean_difference": -0.0567, "mean_absolute_difference_as_percent_of_the_mean_size": 1.1, "mean_absolute_difference_in_changes_between_members_as_percent_of_their_mean_size": 1.1}, "PBEsol against r²SCAN": {"on_each_member's_sign": {"agree": 3, "disagree": 0}, "on_each_pair's_order": {"agree": 3, "disagree": 0}, "mean_difference": 0.0233, "mean_absolute_difference_as_percent_of_the_mean_size": 0.5, "mean_absolute_difference_in_changes_between_members_as_percent_of_their_mean_size": 4.6}}}, {"quantity": "shift from the substrate's own line, of a surface atom that the species has changed, in eV", "methods_and_checks": ["Plane-wave PAW DFT in VASP 6.6.1, as the difference of total energies with and without a core hole, corrected on a surface for the hole's periodic images. Each functional takes the same structure, which r²SCAN+rVV10 in our DFT code relaxed, mostly from a learned potential's proposal. Each element's binding energies are tied to one measured line, so the functionals' agreement on their size shows little, and it's their changes between members that test them. The runs have a frozen core, and on our test molecules r²SCAN's 2p shifts of Al, Si, P and S were on average 6 to 7% larger than all-electron PySCF's, by up to 0.6 eV, and some metals' were off by as large a share or more. A small shift whose initial- and final-state parts nearly cancel can be off by a larger one. A member with unlike atoms of an element gives the sort that its note names. Unless the quantity names an element, that atom can be of another element from one member to the next, as the one that binds comes first. Outside metals each face has its own zero, its vacuum level, so a change of binding energy between faces includes that of their potentials, and spectra wouldn't show it as it stands. Members can differ in their site and coverage, and their own records have the known errors."], "members": [{"member": "bare amorphous HfO₂", "note": "4f7/2 of surface Hf bonded to 5 O, and to F of the species; its sort is unchecked against measurements", "r²SCAN": 0.32, "HSE06": 0.34, "PBEsol": 0.31}, {"member": "amorphous HfO₂ with 6.7 F per nm²", "note": "4f7/2 of surface Hf bonded to 5 O and F, and to F of the species; its sort is unchecked against measurements", "r²SCAN": 0.51, "HSE06": 0.52, "PBEsol": 0.47}, {"member": "amorphous HfO₂ with 6.7 OH per nm²", "note": "4f7/2 of surface Hf bonded to 6 O, and to F of the species; its sort is unchecked against measurements", "r²SCAN": 0.6, "HSE06": 0.64, "PBEsol": 0.56}], "agreement": {"margin": 0.1, "all methods": {"on_each_member's_sign": {"agree": 3, "disagree": 0}, "on_each_pair's_order": {"agree": 2, "disagree": 0, "too_close_to_tell": 1}}, "HSE06 against r²SCAN": {"on_each_member's_sign": {"agree": 3, "disagree": 0}, "on_each_pair's_order": {"agree": 2, "disagree": 0, "too_close_to_tell": 1}, "mean_difference": 0.0233, "mean_absolute_difference_as_percent_of_the_mean_size": 4.9, "mean_absolute_difference_in_changes_between_members_as_percent_of_their_mean_size": 10.7}, "PBEsol against r²SCAN": {"on_each_member's_sign": {"agree": 3, "disagree": 0}, "on_each_pair's_order": {"agree": 2, "disagree": 0, "too_close_to_tell": 1}, "mean_difference": -0.03, "mean_absolute_difference_as_percent_of_the_mean_size": 6.3, "mean_absolute_difference_in_changes_between_members_as_percent_of_their_mean_size": 10.7}}}]}